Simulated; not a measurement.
{"formula": "Cs3LiMg2Br8", "space_group": "P-3m1", "property": "spin–orbit splittings at the band edges", "method": {"name": "r²SCAN with spin–orbit coupling", "program": "dft", "known_error": "In our tests on 11 semiconductors with no atom heavier than tellurium, r²SCAN's split-off energies were typically 5% under the measured ones (in Carrier and Wei, arXiv:cond-mat/0403409), while its gaps are usually too narrow, and its spin splittings have had only one test against measurement (Sakano et al., arXiv:1205.3005)."}, "notes": ["The bands, and so the gap, were made self-consistent with spin–orbit coupling, with no atom moved.", "The crystal has an inversion, which with time reversal keeps every level twofold, so no band's spins are split.", "The remaining notes are on the crystal's structure and ground state.", "The gap of a halide in r²SCAN+rVV10 is typically 25 to 35% too narrow, by our tests."], "structure": {"cell": {"a": 7.584, "c": 9.892}, "sites": [["Cs", "1a", 0, 0, 0], ["Cs", "2d", "1/3", "2/3", 0.3751], ["Li", "1b", 0, 0, 0.5], ["Mg", "2d", "1/3", "2/3", 0.7824], ["Br", "2d", "1/3", "2/3", 0.0281], ["Br", "6i", 0.1612, 0.8388, 0.6764]], "relaxed_in": "r²SCAN+rVV10", "starting_structure": "a calculated one from the Alexandria database"}, "values": {"r²SCAN_gap_without_the_coupling_eV": 5.06, "r²SCAN_gap_with_the_coupling_eV": 4.97, "valence_top_at": "Γ", "conduction_bottom_at": "Γ", "valence_spin_splitting_meV": 0, "valence_spin_splitting_coefficient_α_eV_Å": 0, "conduction_spin_splitting_meV": 0, "conduction_spin_splitting_coefficient_α_eV_Å": 0}, "ground_state": {"method": "r²SCAN+rVV10", "program": "dft", "energy_above_hull_meV_per_atom": 51, "magnetic_order": "none"}, "notes_on_the_results": {"notes": ["Without the coupling, neither edge is a threefold level that lies clear of the other bands, so no split-off energy is given."]}, "run_times": {"this_property": ["r²SCAN single point, 2 runs (14 atoms): 12 s (18 k-points) and 22 s (100 k-points) on 4 vCPUs (Intel Xeon).", "r²SCAN single point with band energies, 2 runs (14 atoms, 18 k-points): 13 s (bands at 3 k-points) and 23 s (bands at 24 k-points) on 4 vCPUs (Intel Xeon).", "r²SCAN+SOC single point with band energies (14 atoms, 18 k-points, with a search for the band edges over many further k-points): 12 s on 16 vCPUs (Intel Xeon).", "Together these used 7.9 vCPU-minutes."]}}